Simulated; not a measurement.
{"formula": "Al2HfO5", "space_group": "Cmcm", "property": "point defect", "of": {"defect": "O vacancy", "site": ["O", "8f", 0, 0.3102, 0.5618]}, "method": {"name": "r²SCAN supercell at one k-point, searched from several starting structures in PBEsol, corrected for its size, and set against HSE06's band edges", "program": "VASP 6.6.1, with our DFT code for the band edges and the permittivity, and pydefect 0.10.1 for the correction", "known_error": "Seven anion vacancies' levels were 0.6 eV from measured ones on average; formation energies were 0.5 eV off for Schottky and Frenkel pairs, nearly all in halides, and a like calculation of neutral oxygen vacancies was 0.8 eV off."}, "notes": ["The remaining notes are on the crystal's structure and ground state.", "The gap in r²SCAN is typically 20 to 30% too narrow, by our tests."], "caution": "Some of these results are doubtful; see the notes after them.", "values": {"host_band_gap_eV": 6.82, "stable_charges": [2, 0], "further_charges_may_be_stable": true, "transition_levels": [{"charges": "+2/0", "above_valence_band_eV": 5.12, "below_conduction_band_eV": 1.7}], "formation_energy_with_fermi_level_at_valence_band_top_eV": {"+2": -8.41, "+1": -3.13, "0": 1.82}, "formation_energy_with_fermi_level_in_mid_gap_eV": -1.59, "growth_for_these_energies": {"favours_the_defect": "most", "chemical_potentials_from_elements_at_0_K_eV": {"O": -5.28}, "in_equilibrium_with": ["the phases into which the crystal would decompose, in its place", "solid Al₂O₃ from the Materials Project", "solid HfO₂ from the Materials Project", "solid HfAl₂ from the Materials Project"]}, "opposite_growth": {"chemical_potentials_from_elements_at_0_K_eV": {"O": -1.1}, "in_equilibrium_with": ["the phases into which the crystal would decompose, in its place", "O₂ gas at 1000 K and 1 bar"], "adds_to_formation_energy_eV": 4.18}, "capture_of_a_carrier": {"charge_before": 0, "captures": "hole", "zero_phonon_line_eV": 4.95, "relaxation_energy_eV": 2.13, "mean_phonon_energy_meV": 58, "huang_rhys_factor": 36.3, "classical_barrier_to_nonradiative_capture_eV": 0.94, "emission_peak_if_radiative_eV": 2.82, "emission_width_at_300_K_eV": 0.92}}, "structure": {"cell": {"a": 3.634, "b": 9.515, "c": 10.216}, "sites": [["Al", "8f", 0, 0.1368, 0.0474], ["Hf", "4c", 0, 0.8119, 0.25], ["O", "4c", 0, 0.2224, 0.25], ["O", "8f", 0, 0.0403, 0.6127], ["O", "8f", 0, 0.3102, 0.5618]], "relaxed_in": "r²SCAN", "starting_structure": "a calculated one from the Materials Project"}, "ground_state": {"method": "r²SCAN", "program": "our DFT code", "energy_above_hull_meV_per_atom": 96, "magnetic_order": "none"}, "notes_on_the_results": {"notes": ["Charges from +2 to 0 were calculated, in a supercell of 80 atoms whose images lie 9.5 Å apart. There, at one mean-value k-point, away from Γ, VASP relaxed eight defect structures with PBEsol, and then, with r²SCAN, the best at each charge that the defect held. A relaxation stops, often at its first step in the second functional, once it is predicted to gain under 4 meV more in the first or 8 meV in the second, and that gain is counted. One that runs out of steps may have up to 50 meV left. The size correction (after Kumagai and Oba) uses a static permittivity of 8 to over 200 by axis. Of three sites it is on the one that is lowest at a charge of +2, by 0.92 and 2.55 eV in PBEsol. Its other charges were started only there, and on another site its levels may differ.", "Aligned by the mean electrostatic potential, HSE06's valence-band top lies 0.78 eV below r²SCAN's, and its conduction-band bottom 0.20 eV above r²SCAN's, whose gap is 5.83 eV with the supercell's settings. These values leave out spin–orbit coupling, which hardly changes the ground state's gap. Unless it is said below, a deep level stays put while those edges move, so its depth changes by that edge's shift.", "The level (+2/0) takes more than one electron at once (negative U), and there the charge +1 lies 0.16 eV higher.", "At a charge of +2, its 3 nearest Al (at first 1.89 to 1.99 Å away) move about 0.25 Å outwards, and its nearest Hf (at first 2.25 Å away) moves about 0.1 Å outwards. At a charge of 0, its 3 nearest Al (at first 1.89 to 1.99 Å away) move by under 0.05 Å on average, and its nearest Hf (at first 2.25 Å away) moves by under 0.05 Å on average.", "These energies put the crystal 96 meV per atom above its competing phases of other formulas, so it is taken as level with them, which narrows the chemical potentials' range or fixes them.", "At a charge of 0 the defect can capture a hole from the valence-band top, which frees 4.95 eV. The atoms then move, by 4.2 amu^½ Å in mass-weighted distance, and give 2.13 eV to phonons, so the emission peaks at 2.82 eV. Of that relaxation, 0.67 eV is the correction for the cell's size, mostly for the ions' polarisation beyond it. The motion and its forces are only those within the cell. By the forces that set off that motion, the phonons' mean energy is 58 meV, and so the Huang–Rhys factor is 36. That makes the band 0.83 eV wide at half its height in the cold, and 0.92 eV at 300 K. The two states' parabolas cross 0.94 eV up, which is the classical barrier to capture without light. Any error in HSE06's gap passes into these energies. This capture is at the level (+1/0), 4.95 eV above the valence-band top and 1.86 eV below the conduction-band bottom. That isn't among the levels above, since the state at a charge of +1 misses being stable by 0.16 eV where it comes nearest. In that state, with one unpaired electron and 41% of the atoms' spin on one Hf and two O, its 3 nearest Al (at first 1.89 to 1.99 Å away) move about 0.1 Å outwards, and its nearest Hf (at first 2.25 Å away) moves about 0.05 Å outwards. Stiff modes rule the phonons' mean energy, so the Huang–Rhys factor is a lower bound. In our tests in GaN, this method's emission peaks were 0.15 to 0.9 eV too low.", "No run was made at a negative charge, since the search stops where PBEsol shows no level of the defect's own for more electrons, so such a state isn't ruled out.", "O₂ is taken as no richer than at 1000 K and 1 bar, and all else is at 0 K. With the Fermi level less than 4.20 eV above the valence-band top its energy is below zero, so it would form until it had pushed the Fermi level back. No growth is in equilibrium with so unstable a crystal. Its own atoms' chemical potentials are on average 0.10 eV higher than those that are used, and one element's may be many times that, which would shift the formation energies, but not the levels.", "HSE06 often makes so wide a gap too narrow, by a few tenths of an eV or, in the widest, by over 2 eV, so levels may lie further from one edge or both than is given, and one just inside the true gap may be missed. The edges' error also passes into the formation energies of charged states, and of those with a shallow or localised carrier."]}, "run_times": {"this_property": ["Our DFT code, r²SCAN single point (16 atoms, 80 k-points): 10 s on 4 vCPUs (Intel Xeon 6975P-C).", "Our DFT code, HSE06 single point with band energies (16 atoms, 30 k-points, bands at 5 k-points): 49 s on 16 vCPUs (AMD EPYC).", "Our DFT code, r²SCAN single point with band energies (16 atoms, 108 k-points, bands at 4 k-points): 13 s on 4 vCPUs (AMD EPYC).", "Our DFT code, r²SCAN DFPT Γ-point phonons, permittivity and Born charges with their ground state (16 atoms, 80 k-points, further k-points of its own for the field's response): 32 s on 16 vCPUs (AMD EPYC).", "pydefect, finite-size charge corrections, 10 runs: 2 to 6 s each on 4 vCPUs, summing to 41 s.", "Its runs, timed or not, include those on the perfect crystal, and any on an element, but not those behind its hull of competing phases."]}}